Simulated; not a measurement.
{"formula": "Bi2Te2Se", "space_group": "R-3m", "property": "self-trapping of a carrier as a small polaron", "of": {"carrier": "hole"}, "method": {"name": "r²SCAN+rVV10 supercell at one k-point, searched from several distortions in PBEsol, with the carrier's self-interaction avoided by taking its energy from an orbital of the distorted, neutral cell and its forces from a run with a twentieth of it", "program": "VASP 6.6.1, with our DFT code for the permittivities", "known_error": "In 34 cases in oxides and halides, of which only three were free holes, it agreed with measurement on whether a carrier traps itself."}, "notes": ["A starting distortion around a single atom was calculated for Te, Bi and Se.", "The values leave out spin–orbit coupling.", "The remaining notes are on the crystal's structure and ground state.", "The ground state's two gaps alone don't show whether spin–orbit coupling has inverted the bands.", "Without spin–orbit coupling, the gap in r²SCAN+rVV10 of a compound of Pb, Bi or Po can be far wider than the real one, as it is in PbTe and Bi₂Te₃.", "With spin–orbit coupling a gap in r²SCAN+rVV10 is usually too narrow, unless the bands are inverted, so it needn't be nearer the real one than the gap without."], "values": {"trapping_energy_eV": 0.0}, "structure": {"cell": {"a": 4.303, "c": 30.935}, "sites": [["Bi", "6c", 0, 0, 0.3931], ["Te", "6c", 0, 0, 0.2168], ["Se", "3a", 0, 0, 0]], "relaxed_in": "r²SCAN+rVV10", "starting_structure": "a calculated one from the Materials Project"}, "ground_state": {"method": "r²SCAN+rVV10", "program": "our DFT code", "energy_above_hull_meV_per_atom": 0, "magnetic_order": "none"}, "notes_on_the_results": {"notes": ["The supercell has 50 atoms, and its images lie 11.4 Å apart. In that cell, at one mean-value k-point, away from Γ, VASP relaxed five starting distortions with PBEsol, in which none bound the hole, and then the likeliest of them with r²SCAN+rVV10. In r²SCAN+rVV10, at that k-point, the undistorted cell's highest filled orbital is 61% on Te, 26% on Bi and 13% on Se, counting only what lies within spheres about the atoms.", "No self-trapped hole was found. From the likeliest starting structure it spread too far to count as localised in both functionals, even when the forces that it exerts on the atoms were artificially increased. So the trapping energy is given as 0. A large polaron, wider than the cell, isn't ruled out."]}, "run_times": {"this_property": ["Our DFT code, r²SCAN single point, 2 runs (5 atoms): 3 s (64 k-points) and 4 s (338 k-points) on 4 vCPUs (AMD EPYC).", "Our DFT code, r²SCAN single point with band energies, 2 runs (5 atoms, 147 k-points): 6 s (bands at 3 k-points) and 7 s (bands at 88 k-points) on 4 vCPUs (AMD EPYC).", "Our DFT code, r²SCAN DFPT Γ-point phonons, permittivity and Born charges with their ground state (5 atoms, 338 k-points, further k-points of its own for the field's response): 79 s on 16 vCPUs (AMD EPYC)."]}}